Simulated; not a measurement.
{"formula": "V6O13", "space_group": "C2/m", "property": "vacancy", "of": {"defect": "O vacancy", "site": ["O", "4i", 0.1135, 0, 0.8033], "charge": 0}, "method": {"name": "r²SCAN+U (U = 1 eV on V) supercell, relaxed in a fixed cell", "program": "dft"}, "notes": ["It is in a ferromagnetic supercell of 95 atoms that repeats every 10.1 Å.", "The crystal is a metal, so the vacancy's electrons weren't started on chosen atoms, where a U might hold them.", "With a U, the energy of elemental O has a shift that is fitted to measured formation enthalpies.", "In the compound the chemical potential of O is at most its element's, and wherever it is lower, the vacancy costs less by as much.", "An element's sites are numbered in the order in which the structure lists them.", "The remaining notes are on the crystal's structure and ground state.", "r²SCAN+U can choose the wrong magnetic order, or give one to a crystal that really has none.", "A U can give moments to a compound with one d electron that really has none, as it does the metal SrVO₃, and VO₂, whose ions really pair."], "caution": "The crystal's structure or ground state is in some doubt; see the notes after the results.", "structure": {"cell": {"a": 11.919, "b": 3.662, "c": 10.144, "beta": 100.83}, "sites": [["V", "4i", 0.0868, 0, 0.6385], ["V", "4i", 0.1474, 0, 0.0019], ["V", "4i", 0.2125, 0, 0.364], ["O", "2a", 0, 0, 0], ["O", "4i", 0.0607, 0, 0.4069], ["O", "4i", 0.1135, 0, 0.8033], ["O", "4i", 0.1772, 0, 0.1987], ["O", "4i", 0.2482, 0, 0.591], ["O", "4i", 0.3196, 0, 0.9991], ["O", "4i", 0.3806, 0, 0.3852]], "relaxed_in": "r²SCAN+U (U = 1 eV on V)", "starting_structure": "a measured one from the Crystallography Open Database"}, "values": {"formation_energy_with_its_atom_put_in_its_element_eV": 2.54, "the_same_with_no_atom_moved_eV": 4.4, "element_as": "O₂'s fitted energy", "change_of_net_moment_muB": 2.0}, "ground_state": {"method": "r²SCAN+U", "program": "dft", "energy_above_hull_meV_per_atom": 0, "magnetic_order": "ferromagnetic", "kind_of_order_is_decided_in_this_method": false}, "notes_on_the_results": {"notes": ["Of the sites that DFT relaxed, the cheapest is O3.", "Relaxing moves the nearest atom, V, by 0.42 Å outwards. The distances that shorten by 0.4 Å or more, to under 3.6 Å, are 1 O–V from 2.31 to 1.83 Å and 1 V–V from 3.40 to 2.93 Å.", "The vacancy is set against the supercell relaxed without it, which lies 0.04 eV under the undistorted crystal. A learned potential (PET-OMat) gave DFT its first guesses, and found no other low minimum by pushing the atoms around this vacancy. From the undistorted crystal, DFT reached the same energy. Also relaxed: O6 from its first guess, 0.45 eV higher (its largest move is O's 0.38 Å); O4 from its first guess, 0.46 eV higher (its largest move is V's 0.36 Å); O4 from the undistorted crystal, 0.49 eV higher (its largest move is V's 0.36 Å); O1, 0.55 eV higher; O6 from the undistorted crystal, 0.75 eV higher. Further sites were relaxed only with that potential, which puts O7, O2 and O5 higher, though it can misrank them.", "The remaining notes are on the crystal's structure and ground state.", "The magnetic order is undecided, since the lowest states are too close to rank with confidence.", "The crystal comes out as a metal with its U, which suits insulators: a U favours moments, and an order of charges or orbitals that would open a gap can be missed."]}, "run_times": {"this_property": ["The learned potential PET-OMat, relaxations of a supercell with a vacancy (94 atoms, 7 defect positions): 2.4 min on 16 vCPUs (AMD EPYC).", "r²SCAN+U relaxation in a fixed cell, 8 runs (16 k-points, spin-polarised): from 5.1 min (94 atoms, 15 steps) to 12 min (94 atoms, 26 steps) on 16 vCPUs, summing to 59 min.", "r²SCAN+U single point, 6 runs (spin-polarised): from 10 s (19 atoms, 80 k-points) to 3.4 min (94 atoms, 16 k-points) on 16 vCPUs (AMD EPYC), summing to 11 min.", "r²SCAN+U single point, 2 runs (150 k-points, spin-polarised): 7.0 min (94 atoms) and 8.9 min (95 atoms) on 32 vCPUs (AMD EPYC).", "Together these used 28 vCPU-hours.", "Its runs, timed or not, include those on the perfect crystal, but not any shared ones behind its element's energy."]}}